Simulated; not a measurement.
{"formula": "Th3Sb4", "space_group": "I-43d", "property": "Seebeck coefficient against doping and temperature", "of": {"carriers": "holes"}, "method": {"name": "Boltzmann equation at a constant relaxation time, on r²SCAN's bands with spin–orbit coupling and without rVV10", "program": "The DFT code and BoltzTraP2 26.3.1", "known_error": "In our tests on six undoped semimetals at 300 K, it had the wrong sign in four, and missed the measured coefficients by 9 to 177 μV/K. In later tests with the DFT code on ScAs and WSi₂, whose bands overlap by over 1 eV, it had the right signs, and missed their small coefficients by up to 7 μV/K. In our tests on 18 doped crystals with gaps under 1 eV in r²SCAN, it missed 76 measured coefficients by 24 μV/K in the median, and nine in ten by under 100."}, "notes": ["BoltzTraP2 interpolated the bands from 75 k-points that symmetry leaves distinct, and misses further points near the edges by about 2 meV.", "Each mass is that of one parabolic band with as many holes and the same conductivity or Seebeck coefficient. Those are of the holes alone, and count the undoped crystal's own among them.", "While one sign of carrier conducts, the coefficient depends on how the relaxation time changes with energy, and not on its length. The second set of values has scattering in proportion to the density of states, which in doped crystals missed measurements by more, nearly always falling short, and sometimes had the wrong sign.", "The highest power factor is sought among the dopings of 10¹⁷ to 10²¹ per cm³ that give the coefficient the carriers' own sign, and leave the Fermi level within 0.5 eV of the gap.", "Doping only moves the Fermi level in the static crystal's bands, which is crude at 10²¹ per cm³. Phonon drag and polarons are left out, and whether the crystal can be so doped or so heated isn't calculated.", "The remaining notes are on the crystal's structure and ground state.", "The ground state's two gaps alone don't show whether spin–orbit coupling has inverted the bands.", "With spin–orbit coupling a gap in r²SCAN+rVV10 is usually too narrow, unless the bands are inverted, so it needn't be nearer the real one than the gap without."], "caution": "Some of these results are doubtful; see the notes after them.", "values": {"net_doping_per_cm3": [1e+18, 1e+19, 1e+20, 1e+21], "seebeck_coefficient_microvolt_per_K": {"300 K": [61, 273, 167, 53], "600 K": [9, 50, 208, 97], "900 K": [6, 17, 118, 129]}, "seebeck_coefficient_with_scattering_by_density_of_states_microvolt_per_K": {"300 K": [-156, 77, 94, 23], "600 K": [-121, -115, 21, 43], "900 K": [-88, -87, -66, 52]}, "conductivity_over_relaxation_time_1e18_per_ohm_m_s": {"300 K": [0.37, 0.67, 5.3, 35], "600 K": [2.5, 2.5, 4.7, 31], "900 K": [5.8, 5.8, 6.5, 27]}, "undoped_seebeck_coefficient_microvolt_per_K": {"300 K": 7, "600 K": 4, "900 K": 4}, "undoped_seebeck_coefficient_with_scattering_by_density_of_states_microvolt_per_K": {"300 K": -177, "600 K": -122, "900 K": -88}, "undoped_conductivity_over_relaxation_time_1e18_per_ohm_m_s": {"300 K": 0.37, "600 K": 2.5, "900 K": 5.8}, "undoped_carriers_of_each_sign_per_cm3": {"300 K": 2.7e+18, "600 K": 2.3e+19, "900 K": 6.9e+19}, "fermi_level_below_the_valence_band_top_eV": {"300 K": [-0.07, -0.03, 0.04, 0.17], "600 K": [-0.1, -0.09, -0.01, 0.16], "900 K": [-0.12, -0.12, -0.07, 0.13]}, "conductivity_mass_in_electron_masses": {"300 K": [0.49, 0.49, 0.53, 0.8], "600 K": [0.65, 0.65, 0.68, 0.92], "900 K": [0.83, 0.83, 0.85, 1.1]}, "seebeck_mass_in_electron_masses": {"300 K": [1.4, 1.4, 1.6, 1.8], "600 K": [1.7, 1.7, 1.7, 1.7], "900 K": [1.7, 1.7, 1.7, 1.7]}, "highest_power_factor_over_relaxation_time_1e10_W_per_m_K2_s": {"300 K": 16, "600 K": 35, "900 K": 46}, "doping_at_that_power_factor_per_cm3": {"300 K": 3e+20, "600 K": 4e+20, "900 K": 8e+20}, "seebeck_coefficient_at_that_power_factor_microvolt_per_K": {"300 K": 112, "600 K": 149, "900 K": 142}, "gap_of_these_bands_eV": 0.1}, "structure": {"cell": {"a": 9.423}, "sites": [["Th", "12a", 0.375, 0, 0.25], ["Sb", "16c", 0.0794, 0.0794, 0.0794]], "relaxed_in": "r²SCAN+rVV10", "starting_structure": "a measured one from the Crystallography Open Database"}, "ground_state": {"method": "r²SCAN+rVV10", "program": "dft", "energy_above_hull_meV_per_atom": 0, "magnetic_order": "none"}, "notes_on_the_results": {"notes": ["The undoped crystal's own electrons and holes change the coefficient by 10 μV/K or more up to 10¹⁹ per cm³ at 300 K, up to 10²⁰ at 600 K and up to 10²⁰ at 900 K, and the second set's often at heavier doping and lower temperature too. Those values hang on the gap, and on giving electrons and holes the same relaxation time. r²SCAN usually makes a gap too narrow. HSE06 gives these bands a gap of 0.07 eV.", "The bands have a gap of 0.10 eV, against a gap of 0.25 eV without spin–orbit coupling. A narrow gap or an overlap can change much with the method, and these results with it. r²SCAN puts empty f bands too low and filled ones too high, so these results would be unreliable if the narrow f bands of Th lay near a band edge, which this calculation doesn't tell.", "Within 0.3 eV of their top, the valence bands have maxima at a point near k = (0.43, 0, 0) (6 valleys) and at H (one valley, shared by 5 bands of one spin, 0.24 eV lower). Here k is in the reciprocal axes of the conventional cell. Valleys with a barrier of under 15 meV between them count as one. Where the coupling parts the spins, a valley that is named for a point may lie beside it.", "The undoped values hang on the gap, and the coefficient above all on the assumption that electrons and holes have the same relaxation time. At 300, 600 and 900 K the two sets disagree even in its sign, so the bands alone don't settle it.", "The remaining notes are on the crystal's structure and ground state.", "In r²SCAN+rVV10, a gap as narrow as this crystal's is often half the real one, or less."]}, "run_times": {"this_property": ["r²SCAN single point, 2 runs (14 atoms): 10 s (3×3×3 k-mesh) and 19 s (5×5×5 k-mesh) on 4 vCPUs (AMD EPYC).", "r²SCAN single point with band energies, 4 runs (14 atoms, 4×4×4 k-mesh): from 29 s (bands at 14 k-points) to 41 s (bands at 33 k-points) on 4 vCPUs (AMD EPYC), summing to 2.4 min.", "r²SCAN+SOC single point with band energies, 3 runs (14 atoms, 4×4×4 k-mesh): from 51 s (bands at 10 k-points) to 71 s (bands at 37 k-points) on 16 vCPUs, summing to 3.0 min.", "BoltzTraP2, band interpolation and Boltzmann transport (14 atoms, 30 bands, 75 irreducible k-points): 5 s on 4 vCPUs (Intel Xeon).", "BoltzTraP2, band interpolation and search for valleys (14 atoms, 30 bands, 75 irreducible k-points): 3 s on 4 vCPUs (Intel Xeon).", "Together these used 60 vCPU-minutes."]}}